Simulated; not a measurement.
{"formula": "GdLuCu2Ge2", "space_group": "P3m1", "property": "band gap", "method": {"name": "HSE06, without phonons or spin–orbit coupling", "program": "dft", "known_error": "In our tests HSE06 closed several narrow gaps, of up to 0.3 eV, and an optical one of 0.75 eV. A zero can also be false where the real crystal has a lower symmetry."}, "notes": ["The remaining notes are on the crystal's structure and ground state.", "r²SCAN can choose the wrong magnetic order in a metal."], "caution": "The crystal's structure or ground state is in some doubt; see the notes after the results.", "structure": {"cell": {"a": 4.21, "c": 7.245}, "sites": [["Gd", "1a", 0, 0, 0], ["Lu", "1a", 0, 0, 0.498], ["Cu", "1b", "1/3", "2/3", 0.2972], ["Cu", "1c", "2/3", "1/3", 0.7571], ["Ge", "1b", "1/3", "2/3", 0.7178], ["Ge", "1c", "2/3", "1/3", 0.2358]], "relaxed_in": "r²SCAN", "starting_structure": "a calculated one from the Open Quantum Materials Database"}, "values": {"band_gap_eV": 0.0}, "ground_state": {"method": "r²SCAN", "program": "dft", "energy_above_hull_meV_per_atom": 0, "band_gap_eV": 0.0, "magnetic_order": "antiferromagnetic", "kind_of_order_is_decided_in_this_method": false}, "notes_on_the_results": {"notes": ["The remaining notes are on the crystal's structure and ground state.", "The magnetic order is undecided, since the lowest states are too close to rank with confidence."]}, "run_times": {"this_property": ["HSE06 single point with band energies, 2 runs (12 atoms, 98 k-points, bands at 2 k-points, spin-polarised): 2.1 to 3.8 min each on 16 vCPUs (Intel Xeon).", "PBEsol+U single point, 2 runs (12 atoms, 16 k-points, spin-polarised): 8 to 10 s each on 4 vCPUs (Intel Xeon).", "PBEsol+U search for the lowest filling of the orbitals (12 atoms, 16 k-points, spin-polarised, light settings): 16 s on 4 vCPUs (Intel Xeon).", "Together these used 96 vCPU-minutes."]}}